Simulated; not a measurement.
{"formula": "C26H36NiO4P2", "space_group": "P-1", "property": "refractive index and optical absorption", "method": {"name": "r²SCAN+rVV10 by independent particles, moved to HSE06's gap, without excitons, local fields, phonons or spin–orbit coupling", "program": "dft", "known_error": "We have no test on magnets, and in our tests on 54 other crystals with direct gaps over 1.2 eV, it missed the refractive index measured below the gap by 3% on average."}, "notes": ["In a magnet one shift for all transitions is crude, and those within an ion's own shell, which colour many such crystals, are missing.", "The onsets share the error of HSE06's gap. In our tests on 44 magnetic insulators of 3d metals, HSE06 missed the measured gap, mostly an edge of absorption, by 0.7 eV on average, and was usually too wide.", "Coordinates of k are in the reciprocal axes of the conventional cell.", "The remaining notes are on the crystal's structure and ground state.", "Without a U, the gap in r²SCAN+rVV10 of a compound with moments on an open d shell can be several times too narrow.", "r²SCAN+rVV10 can choose the wrong magnetic order, or give one to a crystal that really has none."], "caution": "Some of these results are doubtful; see the notes after them.", "structure": {"cell": {"a": 8.236, "b": 8.718, "c": 9.992, "alpha": 65.94, "beta": 80.19, "gamma": 76}, "sites": [["Ni", "1a", 0, 0, 0], ["H", "2i", 0.0235, 0.7871, 0.7481], ["H", "2i", 0.0606, 0.3332, 0.0768], ["H", "2i", 0.1199, 0.8626, 0.4704], ["H", "2i", 0.1239, 0.5709, 0.8419], ["H", "2i", 0.1535, 0.3539, 0.562], ["H", "2i", 0.1382, 0.5484, 0.1814], ["H", "2i", 0.0616, 0.6574, 0.5499], ["H", "2i", 0.2492, 0.6915, 0.4319], ["H", "2i", 0.2176, 0.1254, 0.4229], ["H", "2i", 0.2743, 0.0621, 0.1948], ["H", "2i", 0.3287, 0.6191, 0.1569], ["H", "2i", 0.314, 0.475, 0.0765], ["H", "2i", 0.365, 0.422, 0.642], ["H", "2i", 0.3107, 0.716, 0.6634], ["H", "2i", 0.37, 0.3681, 0.834], ["H", "2i", 0.4271, 0.2325, 0.4927], ["H", "2i", 0.4749, 0.22, 0.7552], ["H", "2i", 0.4607, 0.8925, 0.9585], ["C", "2i", 0.0283, 0.7986, 0.3161], ["C", "2i", 0.0564, 0.6889, 0.8551], ["C", "2i", 0.1143, 0.2696, 0.671], ["C", "2i", 0.118, 0.7477, 0.4519], ["C", "2i", 0.2097, 0.2391, 0.7868], ["C", "2i", 0.2463, 0.5841, 0.1038], ["C", "2i", 0.3327, 0.1474, 0.3528], ["C", "2i", 0.363, 0.3194, 0.7508], ["C", "2i", 0.3677, 0.7984, 0.8234], ["C", "2i", 0.3642, 0.1119, 0.2258], ["C", "2i", 0.4011, 0.7639, 0.6955], ["C", "2i", 0.4501, 0.209, 0.392], ["C", "2i", 0.4865, 0.8616, 0.8612], ["P", "2i", 0.1746, 0.7702, 0.9412], ["O", "2i", 0.0924, 0.9005, 0.1993], ["O", "2i", 0.1802, 0.148, 0.9208]], "relaxed_in": "r²SCAN+rVV10", "starting_structure": "a measured one from the Crystallography Open Database"}, "values": {"refractive_index_at_long_wavelengths": 1.73, "electronic_permittivity": 3.0, "refractive_index_at_589_nm": 1.77, "refractive_index_at_589_nm_by_polarisation": {"at 37° from b": 1.62, "at 4° from c": 1.82, "at 19° from a": 1.87}, "birefringence_at_long_wavelengths": 0.22, "birefringence_at_589_nm": 0.251, "abbe_number": 23, "onset_of_direct_absorption_at_1_per_μm_eV": 3.74, "onset_above_band_gap_eV": 0.46, "onset_of_direct_absorption_at_10_per_μm_eV": 3.8, "direct_absorption_at_589_nm_per_μm": 0, "efficiency_of_an_ideal_solar_cell_0.5_μm_thick_by_direct_absorption_percent": 0.7}, "ground_state": {"method": "r²SCAN+rVV10", "program": "dft", "energy_above_hull_meV_per_atom": 160, "magnetic_order": "ferromagnetic", "kind_of_order_is_decided_in_this_method": false}, "notes_on_the_results": {"notes": ["Every transition is moved up by 1.17 eV, which makes the least direct gap 3.33 eV, as in HSE06. The band gap in HSE06 is 3.28 eV, and without phonons nothing is absorbed between the two.", "The transition across r²SCAN+rVV10's least direct gap, at the zone-boundary point k = (0, 0.5, 0.5), is forbidden or nearly so: its Kane energy 2|p|²/m is under 0.01 eV. The first transition at that point whose mean Kane energy is 1 eV or more lies 2.05 eV higher.", "Direct absorption that is under 1 per μm, but can still matter in a thick piece, begins at the least direct gap of 3.33 eV.", "Some polarisation reaches 1 per μm at 3.43 eV, but from 3.51 to 3.72 eV none does, and only at 4.66 eV do they all. The first polarisation lies at 43° from c and the last at 52° from b, 70° apart. In between, the strongest absorption falls back to 0.00 per μm, at 3.67 eV.", "Up to 10 eV, the mean ε₂, smoothed by 0.1 eV, has 5 peaks, of which the lowest in energy and the most prominent are 0.47 at 3.8 eV, 1.6 at 4.5 eV, 2.1 at 5.4 eV and 3.5 at 6.3 eV.", "A weaker band lies below the main absorption, and the onset at 1 per μm may be either's.", "The remaining notes are on the crystal's structure and ground state.", "Its volume ends 6% smaller than in the measured structure from which it began. The calculation leaves out thermal and zero-point expansion.", "The magnetic order is undecided, since the lowest states are too close to rank with confidence. The spins lie 8.2 Å or more apart and hardly couple, so they would be paramagnetic at all but the lowest temperatures.", "The gap depends on the order: in r²SCAN+rVV10 and on the same k-points, another state, with opposed spins and no net moment, has a gap that is 0.06 eV wider."]}, "run_times": {"this_property": ["HSE06 single point with band energies (69 atoms, 12 k-points, bands at 7 k-points, spin-polarised): 1.9 min on 32 vCPUs (Intel Xeon).", "r²SCAN+rVV10 single point with independent-particle optics (69 atoms, 80 k-points, 261 bands, k·p interpolation between the k-points, spin-polarised): 5.3 min on 16 vCPUs (Intel Xeon).", "r²SCAN+rVV10 single point with independent-particle optics (69 atoms, 80 k-points, 1 k-point for the optics, 93 empty bands, spin-polarised): 2.0 min on 16 vCPUs (AMD EPYC).", "Together these used 3.0 vCPU-hours."]}}